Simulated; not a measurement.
{"formula": "BaEu2ZnO5", "space_group": "Pnma", "property": "phonon spectrum", "method": {"name": "harmonic phonons by finite displacements in r²SCAN", "program": "The DFT code for the forces and phonopy 4.13 for the interpolation, with our own scripts for the force constants and sums", "known_error": "In our tests of r²SCAN on magnetic insulators, mostly with a U, the highest optical frequency at Γ, without any longitudinal shift, was typically 1% from the measured one and at worst 35% (17 crystals), and the entropy, which lacks the spins' part, up to 22% too low (4)."}, "notes": ["The force constants are from frozen waves at 8 distinct wavevectors, on a superlattice that is at least 11 Å across. The softest waves were calculated again with more k-points.", "The sums over the modes are given whether or not the crystal survives to each temperature, and leave out anharmonicity, thermal expansion and the spins' part.", "An instability between the calculated wavevectors could be missed, as could a weak one to a uniform strain.", "The Debye temperature is that of a Debye spectrum with the same mean frequency, and can lie far from the usual one, which rests on the sound waves.", "The dispersion's lines are in the reciprocal axes of the conventional cell, and run from Γ up to the wave that doubles the primitive cell. A point with * is interpolated, which is least sure for the lowest branches, and can make a real mode imaginary. Without the LO–TO splitting, its longitudinal modes may be too low at ζ = 0, and any interpolated point is less sure. Only the lowest and the highest modes are listed, and … stands for the rest.", "Wavevectors q are in the reciprocal axes of the conventional cell.", "The remaining notes are on the crystal's structure and ground state.", "r²SCAN puts Eu's filled 4f levels too high, which narrows the gap of a compound of divalent Eu or closes it, and its volume can be 5% too small. It also binds trivalent Eu too weakly, by about 0.6 eV for each Eu atom beyond its usual error, in our test against measurement.", "Beside the open 4f shell of trivalent Ce, Eu or Yb, the gap in r²SCAN usually opens at the 4f levels, and was 4 to 8 times too narrow in our tests on five oxides.", "r²SCAN can choose the wrong magnetic order, or give one to a crystal that really has none."], "caution": "Some of these results are doubtful; see the notes after them.", "structure": {"cell": {"a": 12.522, "b": 5.778, "c": 7.2}, "sites": [["Ba", "4c", 0.0998, 0.25, 0.073], ["Eu", "4c", 0.2092, 0.25, 0.6166], ["Eu", "4c", 0.4263, 0.25, 0.895], ["Zn", "4c", 0.3506, 0.25, 0.3052], ["O", "4c", 0.4017, 0.25, 0.5651], ["O", "8d", 0.0655, 0.5052, 0.6688], ["O", "8d", 0.2253, 0.004, 0.353]], "relaxed_in": "r²SCAN", "starting_structure": "a measured one from the Crystallography Open Database"}, "values": {"has_imaginary_modes": false, "highest_frequency_cm-1": 569, "optical_frequencies_at_gamma_cm-1": [45, 50, 55, 66, 68, 76, 77, 78, 84, 84, 90, 91, 95, 95, 96, 97, 98, 99, 101, 108, 112, 118, 121, 132, 132, 132, 133, 134, 138, 139, 144, 147, 150, 151, 156, 165, 167, 170, 171, 173, 177, 179, 180, 183, 185, 186, 192, 206, 225, 229, 231, 233, 235, 237, 242, 247, 249, 249, 250, 252, 260, 265, 271, 272, 277, 281, 283, 293, 301, 301, 305, 310, 317, 319, 326, 334, 352, 354, 358, 360, 363, 366, 387, 392, 402, 407, 409, 419, 421, 421, 431, 433, 436, 436, 447, 470, 486, 508, 511, 515, 535, 543, 552, 554, 564], "frequencies_at_zone_boundary_cm-1": {"q = (1/2, 0, 0)": [26, 26, 39, 39, 64, 64, 66, 66, 71, 71, 82, 82, 86, 86, 90, 90, 91, 91, 96, 96, 98, 98, 110, 110, 117, 117, 124, 124, 132, 132, 137, 137, 148, 148, 148, 148, 162, 162, 165, 165, 170, 170, 175, 175, 177, 177, 187, 187, 191, 191, 217, 217, 225, 225, 229, 229, 240, 240, 249, 249, 257, 257, 258, 258, 271, 271, 275, 275, 283, 283, 299, 299, 309, 309, 312, 312, 342, 342, 345, 345, 352, 352, 362, 362, 378, 378, 394, 394, 404, 404, 415, 415, 421, 421, 434, 434, 444, 444, 477, 477, 511, 511, 522, 522, 549, 549, 560, 560], "q = (0, 0, 1/2)": [49, 49, 59, 59, 61, 61, 72, 72, 77, 77, 80, 80, 83, 83, 91, 91, 94, 94, 101, 101, 104, 104, 114, 114, 116, 116, 128, 128, 129, 129, 135, 135, 141, 141, 150, 150, 158, 158, 163, 163, 165, 165, 173, 173, 180, 180, 185, 185, 202, 202, 214, 214, 225, 225, 228, 228, 230, 230, 247, 247, 253, 253, 261, 261, 269, 269, 274, 274, 279, 279, 296, 296, 308, 308, 317, 317, 328, 328, 345, 345, 355, 355, 357, 357, 383, 383, 403, 403, 413, 413, 422, 422, 432, 432, 434, 434, 462, 462, 479, 479, 490, 490, 526, 526, 547, 547, 569, 569], "q = (1/2, 0, 1/2)": [50, 50, 57, 57, 63, 63, 68, 68, 74, 74, 81, 81, 84, 84, 90, 90, 94, 94, 106, 106, 110, 110, 114, 114, 122, 122, 123, 123, 131, 131, 134, 134, 140, 140, 140, 140, 161, 161, 162, 162, 163, 163, 178, 178, 181, 181, 184, 184, 196, 196, 217, 217, 226, 226, 228, 228, 228, 228, 248, 248, 254, 254, 254, 254, 271, 271, 277, 277, 284, 284, 297, 297, 308, 308, 314, 314, 330, 330, 341, 341, 355, 355, 357, 357, 389, 389, 404, 404, 407, 407, 426, 426, 430, 430, 434, 434, 462, 462, 480, 480, 493, 493, 521, 521, 549, 549, 568, 568], "q = (0, 1/2, 0)": [56, 56, 63, 63, 68, 68, 73, 73, 73, 73, 78, 78, 89, 89, 95, 95, 110, 110, 114, 114, 117, 117, 119, 119, 122, 122, 138, 138, 144, 144, 145, 145, 149, 149, 163, 163, 165, 165, 171, 171, 175, 175, 184, 184, 197, 197, 200, 200, 226, 226, 228, 228, 229, 229, 237, 237, 244, 244, 257, 257, 264, 264, 270, 270, 277, 277, 296, 296, 296, 296, 310, 310, 312, 312, 336, 336, 336, 336, 360, 360, 370, 370, 380, 380, 387, 387, 388, 388, 392, 392, 403, 403, 447, 447, 454, 454, 468, 468, 469, 469, 494, 494, 506, 506, 536, 536, 538, 538], "q = (1/2, 1/2, 0)": [60, 60, 60, 60, 72, 72, 72, 72, 79, 79, 79, 79, 87, 87, 87, 87, 110, 110, 110, 110, 118, 118, 118, 118, 130, 130, 130, 130, 144, 144, 144, 144, 161, 161, 161, 161, 166, 166, 166, 166, 180, 180, 180, 180, 196, 196, 196, 196, 225, 225, 225, 225, 233, 233, 233, 233, 254, 254, 254, 254, 268, 268, 268, 268, 285, 285, 285, 285, 308, 308, 308, 308, 324, 324, 324, 324, 347, 347, 347, 347, 369, 369, 369, 369, 388, 388, 388, 388, 400, 400, 400, 400, 451, 451, 451, 451, 469, 469, 469, 469, 501, 501, 501, 501, 537, 537, 537, 537], "q = (0, 1/2, 1/2)": [63, 63, 66, 66, 73, 73, 78, 78, 80, 80, 88, 88, 93, 93, 96, 96, 101, 101, 104, 104, 112, 112, 116, 116, 128, 128, 135, 135, 147, 147, 151, 151, 154, 154, 157, 157, 165, 165, 172, 172, 178, 178, 184, 184, 199, 199, 201, 201, 221, 221, 223, 223, 223, 223, 230, 230, 253, 253, 254, 254, 258, 258, 268, 268, 277, 277, 294, 294, 307, 307, 308, 308, 329, 329, 332, 332, 344, 344, 352, 352, 359, 359, 384, 384, 384, 384, 393, 393, 398, 398, 398, 398, 442, 442, 447, 447, 472, 472, 473, 473, 484, 484, 498, 498, 547, 547, 549, 549], "q = (1/2, 1/2, 1/2)": [64, 64, 64, 64, 75, 75, 75, 75, 85, 85, 85, 85, 91, 91, 91, 91, 107, 107, 107, 107, 114, 114, 114, 114, 128, 128, 128, 128, 150, 150, 150, 150, 157, 157, 157, 157, 170, 170, 170, 170, 178, 178, 178, 178, 203, 203, 203, 203, 221, 221, 221, 221, 226, 226, 226, 226, 246, 246, 246, 246, 273, 273, 273, 273, 288, 288, 288, 288, 309, 309, 309, 309, 329, 329, 329, 329, 343, 343, 343, 343, 373, 373, 373, 373, 387, 387, 387, 387, 398, 398, 398, 398, 445, 445, 445, 445, 473, 473, 473, 473, 492, 492, 492, 492, 548, 548, 548, 548]}, "dispersion_cm-1": {"(ζ, 0, 0)": {"ζ = 0": [0, 0, 0, 45, 50, 55, 66, 68, 77, 77, 78, 84, 84, 90, 91, 95, 95, "…", 535, 543, 552, 554, 564], "ζ = 1/4*": [14, 20, 35, 37, 51, 58, 66, 67, 73, 78, 83, 83, 84, 89, 90, 91, "…", 531, 545, 552, 555, 563], "ζ = 1/2": [26, 26, 39, 39, 64, 64, 66, 66, 71, 71, 82, 82, 86, 86, 90, 90, 91, 91, 96, 96, 98, 98, 110, 110, 117, 117, 124, 124, 132, 132, "…", 477, 477, 511, 511, 522, 522, 549, 549, 560, 560]}, "(0, ζ, 0)": {"ζ = 0": [0, 0, 0, 45, 50, 55, 66, 68, 77, 77, 78, 84, 84, 90, 91, 95, 95, "…", 535, 543, 552, 554, 564], "ζ = 1/4*": [32, 37, 56, 65, 65, 70, 75, 77, 77, 78, 83, 86, 90, 93, 95, "…", 527, 539, 546, 549, 556], "ζ = 1/2": [56, 56, 63, 63, 68, 68, 73, 73, 73, 73, 78, 78, 89, 89, 95, 95, 110, 110, 114, 114, 117, 117, 119, 119, 122, 122, 138, 138, 144, 144, 145, 145, "…", 469, 469, 494, 494, 506, 506, 536, 536, 538, 538]}, "(0, 0, ζ)": {"ζ = 0": [0, 0, 0, 45, 50, 55, 66, 68, 77, 77, 78, 84, 84, 90, 91, 95, 95, "…", 535, 543, 552, 554, 564], "ζ = 1/4*": [28, 35, 51, 53, 55, 62, 66, 67, 71, 79, 80, 82, 83, 87, 88, "…", 532, 545, 546, 563, 567], "ζ = 1/2": [49, 49, 59, 59, 61, 61, 72, 72, 77, 77, 80, 80, 83, 83, 91, 91, 94, 94, 101, 101, 104, 104, 114, 114, 116, 116, 128, 128, 129, 129, "…", 479, 479, 490, 490, 526, 526, 547, 547, 569, 569]}}, "density_of_states": {"bin_width_cm-1": 40, "percent_of_modes": [0, 9, 13, 12, 11, 8, 9, 8, 6, 6, 6, 5, 3, 4, 1]}, "mean_frequency_cm-1": 251, "mean_frequency_by_element_cm-1": {"Ba": 90, "Eu": 143, "Zn": 190, "O": 338}, "debye_temperature_of_the_mean_frequency_K": 481, "widest_gap_cm-1": 0, "zero_point_energy_meV_per_atom": 46.6, "vibrational_free_energy_meV_per_atom": {"50 K": 46, "100 K": 44, "200 K": 30, "298 K": 7, "600 K": -104, "1000 K": -309}, "vibrational_entropy_J_per_K_mol_atoms": {"50 K": 2.4, "100 K": 8.0, "200 K": 18.5, "298 K": 26.6, "600 K": 42.7, "1000 K": 55.1}, "isochoric_heat_capacity_J_per_K_mol_atoms": {"50 K": 5.0, "100 K": 11.5, "200 K": 18.7, "298 K": 21.6, "600 K": 24.0, "1000 K": 24.6}, "isochoric_specific_heat_at_298_K_J_per_g_K": 0.331, "mean_on_site_force_constant_N_per_m": {"Ba": 80, "Eu": 218, "Zn": 164, "O": 121}, "rms_displacement_along_one_axis_at_298_K_Å": {"Ba": 0.095, "Eu": 0.066, "Zn": 0.076, "O": 0.095}, "rms_displacement_along_one_axis_at_0_K_Å": {"Ba": 0.039, "Eu": 0.03, "Zn": 0.04, "O": 0.062}, "rms_displacement_by_axis_at_298_K_Å": {"Ba": {"a": 0.091, "b": 0.089, "c": 0.103}, "Eu": {"a": 0.064, "b": 0.067, "c": 0.066}, "Zn": {"a": 0.08, "b": 0.079, "c": 0.068}, "O": {"a": 0.091, "b": 0.098, "c": 0.096}}}, "ground_state": {"method": "r²SCAN", "program": "dft", "energy_above_hull_meV_per_atom": 1, "magnetic_order": "ferromagnetic"}, "notes_on_the_results": {"notes": ["With so small a gap the electrons are smeared by 0.15 eV, as a metal's are, which can put some of them across it.", "The band gap in r²SCAN is too small for Born charges, so the LO–TO splitting is left out near Γ, and the top of each band of modes may be too low. So may the highest frequency, and any gap between the bands may be too wide or not be real.", "The zone's boundary is listed only where a wave doubles the cell. The softest mode there has 53% of its kinetic energy on Eu, 21% on Ba and 16% on O, and moves the atoms mostly along b. O moves furthest.", "The spectrum has no gap wider than 6 cm⁻¹.", "The forces are those of its calculated ferromagnetic order at 0 K.", "The remaining notes are on the crystal's structure and ground state.", "Its Eu has a moment of about 6 μB, which marks it as trivalent, or nearly so. The real trivalent ion has no moment in its ground state, since its orbital moment, which is left out here, cancels its spin. r²SCAN also puts its one empty majority-spin 4f level at or just above the Fermi level, which closes any real gap or makes it far too narrow."]}, "run_times": {"this_property": ["r²SCAN single point, 140 runs (spin-polarised): from 82 s (36 atoms, 96 k-points) to 18 min (72 atoms, 48 k-points) on 16 vCPUs, summing to 15 h.", "r²SCAN single point, 16 runs (72 atoms, 96 k-points, spin-polarised): 5.5 to 13 min each on 32 vCPUs (Intel Xeon), summing to 2.5 h.", "phonopy, phonon spectrum and thermal properties from given force constants (36 atoms): 3 s on 4 vCPUs (AMD EPYC).", "phonopy, phonon density of states from given force constants (36 atoms): 2 s on 4 vCPUs (AMD EPYC).", "phonopy, phonon dispersion from given force constants (36 atoms): 2 s on 4 vCPUs (AMD EPYC).", "Together these used 323 vCPU-hours."]}}